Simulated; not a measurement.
{"formula": "Mg2PdO4", "space_group": "Imma", "property": "effective masses", "method": {"name": "r²SCAN without spin–orbit coupling or phonons, as the bare bands' conductivity masses, averaged over each edge's carriers at 300 K", "program": "The DFT code and BoltzTraP2 26.3.1"}, "notes": ["A carrier's mass is the harmonic mean over directions.", "The distance to the next band is the least at one k-point, among the states within 0.1 eV of the edge.", "Coordinates of k are in the reciprocal axes of the conventional cell."], "caution": "Some of these results are doubtful; see the notes after them.", "structure": {"cell": {"a": 5.928, "b": 6.043, "c": 8.519}, "sites": [["Mg", "4c", 0.25, 0.25, 0.25], ["Mg", "4e", 0, 0.25, 0.6425], ["Pd", "4a", 0, 0, 0], ["O", "8h", 0, 0.0194, 0.2355], ["O", "8i", 0.2265, 0.25, 0.0029]], "relaxed_in": "r²SCAN", "starting_structure": "a calculated one, made by putting other elements into a structure from the Materials Project or the Crystallography Open Database and relaxing it with the learned potential PET-OMat"}, "values": {"electron_mass_mₑ": 0.86, "electron_masses_by_direction_mₑ": {"along b": 0.67, "along a": 0.88, "along c": 1.1}, "electron_density_of_states_mass_mₑ": 2.1, "effective_density_of_conduction_states_at_300_K_per_cm3": 7.6e+19, "conduction_bottom_at": "near k = (0.5, 0.43, 0)", "distance_to_the_next_conduction_band_eV": 0.0, "hole_mass_mₑ": 1.9, "hole_masses_by_direction_mₑ": {"along a": 1.1, "along c": 1.7, "along b": 8.8}, "hole_density_of_states_mass_mₑ": 2.4, "effective_density_of_valence_states_at_300_K_per_cm3": 9.6e+19, "valence_top_at": "zone-boundary point k = (0, 0, 1)", "distance_to_the_next_valence_band_eV": 0.4}, "ground_state": {"method": "r²SCAN", "program": "dft", "energy_above_hull_meV_per_atom": 17, "magnetic_order": "none"}, "notes_on_the_results": {"notes": ["The gap of these bands, 1.06 eV, is well under HSE06's with spin–orbit coupling, 2.47, so their edges may be other states than the real ones, or have other shapes.", "The remaining notes are on the crystal's structure and ground state.", "The crystal lies 17 meV per atom above another structure of this formula, one built by analogy with a form of Ni₂PdO₄, in space group Cmmm.", "In our tests on compounds of Rh, Ir, Pd, Pt or Au with oxygen or a halogen, so narrow a gap in r²SCAN was typically 45 to 65% narrower than HSE06's, which may itself be too wide."], "on_the_method": {"known_error": "These bands' gap is far from HSE06's, which our tests don't cover, and a light band's mass can then be off by a factor of two or more."}}, "run_times": {"this_property": ["r²SCAN single point with band energies, 2 runs (14 atoms, 4×4×4 k-mesh): 8 s (bands at 1 k-point) and 13 s (bands at 64 k-points) on 4 vCPUs (AMD EPYC).", "r²SCAN single point with band energies, 5 runs (14 atoms, 4×4×4 k-mesh): from 7 s (bands at 172 k-points) to 19 s (bands at 275 k-points) on 16 vCPUs (AMD EPYC), summing to 55 s.", "BoltzTraP2, band interpolation and Boltzmann transport (14 atoms, 4 bands, 717 irreducible k-points): 41 s on 4 vCPUs (AMD EPYC).", "Together these used 19 vCPU-minutes."]}}